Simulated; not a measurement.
{"material": "amorphous Tb₀.₆Sc₀.₄O₁.₅ on 4H-SiC", "family": "amorphous insulators on GaN and silicon carbide", "design": {"channel": "4H-SiC", "host": "Tb", "guest": "Sc", "share": 0.4, "nitrogen": 0}, "what": "one periodic stack of amorphous Tb₀.₆Sc₀.₄O₁.₅ and 4H-SiC(0001), with two interfaces", "formula": "Sc15Tb23C120H24O69Si120", "method": "Quenched from the melt with the learned potential PET-MAD, and partly relaxed in r²SCAN (our DFT code) with the channel's inner planes held. The barriers use this stack's line-up, HSE06 edges for the channel, and dielectric-dependent PBE0 edges for the vibrating glass. The channel is two mirrored halves, whose backs are capped with hydrogen and face each other across a gap.", "check_against_measurements": {"summary": "Barriers for holes were compared with 18 photoemission values from three groups, mostly of simple oxides on GaN. A change of insulator within one group's values was 0.63 eV off, against 1.03 eV for predicting no change, but among the metal oxides alone it was hardly better than predicting no change. Barriers for electrons failed the same check (1.6 eV off, no better than no change), and oxynitrides, the interface's own dipole and the other properties are unchecked.", "properties": {"barrier for holes": {"bar": "missed, with an error in a change of 0.63 eV, where 0.5 was allowed and predicting no change gives 1.03", "least_change_taken_as_resolved": "0.65 eV"}}, "failed": {"barrier for electrons": "an error in a change of 1.63 eV, against a bar of 0.50 and 1.60 for predicting no change"}}, "known_limit": "Against 12 measured cases on GaN and SiC, ten of this method's conduction edges were within about 0.8 eV, as often high as low. MgO's was about 3 eV too low, and that of an oxide of Al and Ti 1.5 eV too high. So a change in the barrier for electrons between insulators was no better than predicting none. Where our DFT code holds a lanthanide's 4f shell in the core, it uses pslibrary's PAW files with an added f projector. That projector was set by agreement with VASP, so a repeat in VASP isn't wholly independent.", "caveats": ["The learned potential treated Tb as Y. DFT has Tb with its 4f shell in the core, so the edges leave out any 4f levels.", "By our own rule, a cell is partly crystallised if its cations' strongest Bragg peak is over half a perfect crystal's. Glassy ones have 0.15 to 0.4 of it, and some lie between.", "The hybrid's gaps of these glasses can miss those of real films by about 2 eV either way. Silica's is 9.9 eV against a measured 8.9 (Afanas'ev and Stesmans, 2000), and MgO's barriers on GaN are 2.3 eV for holes and 0.1 for electrons, against a measured 1.2 and 2.8 (Supardan and colleagues, 2019)."], "quench_ps": 13.8, "partly_crystallised": false, "strongest_bragg_peak_of_the_cations": 0.352, "barriers_ev": {"electrons": 0.111, "holes": 2.43}, "r2scan_gap_at_one_k_point_ev": 2.449, "largest_force_left_ev_angstrom": 0.409, "structure_from_learned_potential": {"lattice_angstrom": [[9.228, 5.328, 0.0], [-9.228, 5.328, 0.0], [0.0, 0.0, 44.831]], "sites_fractional": [["Si", 0.0011, 0.5059, 0.6127], ["Si", 0.1652, 0.8396, 0.6125], ["Si", 0.9966, 0.0062, 0.6105], ["Si", 0.1682, 0.3352, 0.6117], ["Si", 0.334, 0.6663, 0.6127], ["Si", 0.3382, 0.168, 0.6116], ["Si", 0.4978, 0.4978, 0.6114], ["Si", 0.6658, 0.8358, 0.6112], ["Si", 0.5036, 0.0056, 0.6125], ["Si", 0.6719, 0.342, 0.6116], ["Si", 0.8327, 0.6746, 0.612], ["Si", 0.837, 0.1753, 0.6118], ["C", 0.1684, 0.6713, 0.599], ["C", 0.3353, 0.0012, 0.5978], ["C", 0.1699, 0.1696, 0.5977], ["C", 0.3337, 0.5019, 0.5975], ["C", 0.4986, 0.8357, 0.5983], ["C", 0.5025, 0.3353, 0.5971], ["C", 0.6643, 0.6678, 0.5977], ["C", 0.83, 0.0043, 0.5968], ["C", 0.6681, 0.1721, 0.5979], ["C", 0.8367, 0.5077, 0.5978], ["C", 0.9995, 0.8383, 0.5975], ["C", 0.0035, 0.3401, 0.5979], ["Si", 0.167, 0.6673, 0.5559], ["Si", 0.3337, 1.0, 0.5555], ["Si", 0.1675, 0.1673, 0.5554], ["Si", 0.3332, 0.5004, 0.5553], ["Si", 0.4994, 0.8338, 0.5556], ["Si", 0.5004, 0.3335, 0.5552], ["Si", 0.6663, 0.6667, 0.5554], ["Si", 0.8324, 0.0007, 0.5551], ["Si", 0.6666, 0.1673, 0.5555], ["Si", 0.8341, 0.5014, 0.5555], ["Si", 0.9999, 0.8339, 0.5554], ["Si", 0.0006, 0.3347, 0.5555], ["C", 0.1667, 0.5, 0.5412], ["C", 0.3333, 0.8333, 0.5412], ["C", 0.1667, 1.0, 0.5412], ["C", 0.3333, 0.3333, 0.5412], ["C", 0.5, 0.6667, 0.5412], ["C", 0.5, 0.1667, 0.5412], ["C", 0.6667, 0.5, 0.5412], ["C", 0.8333, 0.8333, 0.5412], ["C", 0.6667, 1.0, 0.5412], ["C", 0.8333, 0.3333, 0.5412], ["C", 0.0, 0.6667, 0.5412], ["C", 0.0, 0.1667, 0.5412], ["Si", 0.1667, 0.5, 0.499], ["Si", 0.3333, 0.8333, 0.499], ["Si", 0.1667, 1.0, 0.499], ["Si", 0.3333, 0.3333, 0.499], ["Si", 0.5, 0.6667, 0.499], ["Si", 0.5, 0.1667, 0.499], ["Si", 0.6667, 0.5, 0.499], ["Si", 0.8333, 0.8333, 0.499], ["Si", 0.6667, 1.0, 0.499], ["Si", 0.8333, 0.3333, 0.499], ["Si", 0.0, 0.6667, 0.499], ["Si", 0.0, 0.1667, 0.499], ["C", 0.1667, 0.6667, 0.4849], ["C", 0.3333, 0.0, 0.4849], ["C", 0.1667, 0.1667, 0.4849], ["C", 0.3333, 0.5, 0.4849], ["C", 0.5, 0.8333, 0.4849], ["C", 0.5, 0.3333, 0.4849], ["C", 0.6667, 0.6667, 0.4849], ["C", 0.8333, 0.0, 0.4849], ["C", 0.6667, 0.1667, 0.4849], ["C", 0.8333, 0.5, 0.4849], ["C", 0.0, 0.8333, 0.4849], ["C", 0.0, 0.3333, 0.4849], ["Si", 0.1667, 0.6667, 0.4428], ["Si", 0.3333, 0.0, 0.4428], ["Si", 0.1667, 0.1667, 0.4428], ["Si", 0.3333, 0.5, 0.4428], ["Si", 0.5, 0.8333, 0.4428], ["Si", 0.5, 0.3333, 0.4428], ["Si", 0.6667, 0.6667, 0.4428], ["Si", 0.8333, 0.0, 0.4428], ["Si", 0.6667, 0.1667, 0.4428], ["Si", 0.8333, 0.5, 0.4428], ["Si", 0.0, 0.8333, 0.4428], ["Si", 0.0, 0.3333, 0.4428], ["C", 1.0, 0.5, 0.4289], ["C", 0.1667, 0.8333, 0.4289], ["C", 0.0, 0.0, 0.4289], ["C", 0.1667, 0.3333, 0.4289], ["C", 0.3333, 0.6667, 0.4289], ["C", 0.3333, 0.1667, 0.4289], ["C", 0.5, 0.5, 0.4289], ["C", 0.6667, 0.8333, 0.4289], ["C", 0.5, 1.0, 0.4289], ["C", 0.6667, 0.3333, 0.4289], ["C", 0.8333, 0.6667, 0.4289], ["C", 0.8333, 0.1667, 0.4289], ["Si", 1.0, 0.5, 0.3866], ["Si", 0.1667, 0.8333, 0.3866], ["Si", 0.0, 0.0, 0.3866], ["Si", 0.1667, 0.3333, 0.3866], ["Si", 0.3333, 0.6667, 0.3866], ["Si", 0.3333, 0.1667, 0.3866], ["Si", 0.5, 0.5, 0.3866], ["Si", 0.6667, 0.8333, 0.3866], ["Si", 0.5, 1.0, 0.3866], ["Si", 0.6667, 0.3333, 0.3866], ["Si", 0.8333, 0.6667, 0.3866], ["Si", 0.8333, 0.1667, 0.3866], ["C", 0.1667, 0.6667, 0.3726], ["C", 0.3333, 0.0, 0.3726], ["C", 0.1667, 0.1667, 0.3726], ["C", 0.3333, 0.5, 0.3726], ["C", 0.5, 0.8333, 0.3726], ["C", 0.5, 0.3333, 0.3726], ["C", 0.6667, 0.6667, 0.3726], ["C", 0.8333, 0.0, 0.3726], ["C", 0.6667, 0.1667, 0.3726], ["C", 0.8333, 0.5, 0.3726], ["C", 0.0, 0.8333, 0.3726], ["C", 0.0, 0.3333, 0.3726], ["H", 0.1667, 0.6667, 0.3487], ["H", 0.3333, 0.0, 0.3487], ["H", 0.1667, 0.1667, 0.3487], ["H", 0.3333, 0.5, 0.3487], ["H", 0.5, 0.8333, 0.3487], ["H", 0.5, 0.3333, 0.3487], ["H", 0.6667, 0.6667, 0.3487], ["H", 0.8333, 0.0, 0.3487], ["H", 0.6667, 0.1667, 0.3487], ["H", 0.8333, 0.5, 0.3487], ["H", 0.0, 0.8333, 0.3487], ["H", 0.0, 0.3333, 0.3487], ["Si", 0.0029, 0.5031, 0.9992], ["Si", 0.1688, 0.8355, 0.9995], ["Si", 0.0015, 0.0045, 0.0003], ["Si", 0.1705, 0.3389, 0.0008], ["Si", 0.3359, 0.6739, 0.9998], ["Si", 0.3314, 0.1687, 0.9991], ["Si", 0.5063, 0.5029, 0.9991], ["Si", 0.6682, 0.8348, 0.9987], ["Si", 0.4994, 0.0035, 0.0005], ["Si", 0.6672, 0.3344, 0.9995], ["Si", 0.8365, 0.6701, 0.9984], ["Si", 0.8341, 0.1696, 0.0004], ["C", 0.168, 0.6695, 0.0139], ["C", 0.3328, 0.0026, 0.0138], ["C", 0.1675, 0.17, 0.0142], ["C", 0.3391, 0.5061, 0.0132], ["C", 0.5031, 0.8377, 0.0137], ["C", 0.5005, 0.3344, 0.0134], ["C", 0.6704, 0.6697, 0.0132], ["C", 0.8335, 0.0018, 0.0136], ["C", 0.6675, 0.169, 0.014], ["C", 0.8343, 0.5026, 0.013], ["C", 0.0018, 0.8361, 0.0131], ["C", 0.0013, 0.3357, 0.014], ["Si", 0.1668, 0.6672, 0.056], ["Si", 0.333, 0.0003, 0.056], ["Si", 0.1668, 0.1671, 0.0562], ["Si", 0.3347, 0.5013, 0.0558], ["Si", 0.5007, 0.834, 0.056], ["Si", 0.5, 0.3335, 0.0558], ["Si", 0.6674, 0.6672, 0.0557], ["Si", 0.8331, 0.0001, 0.056], ["Si", 0.6668, 0.1671, 0.0562], ["Si", 0.8334, 0.5006, 0.0556], ["Si", 0.0002, 0.8335, 0.0558], ["Si", 0.0001, 0.3337, 0.0561], ["C", 0.1667, 0.5, 0.0701], ["C", 0.3333, 0.8333, 0.0701], ["C", 0.1667, 1.0, 0.0701], ["C", 0.3333, 0.3333, 0.0701], ["C", 0.5, 0.6667, 0.0701], ["C", 0.5, 0.1667, 0.0701], ["C", 0.6667, 0.5, 0.0701], ["C", 0.8333, 0.8333, 0.0701], ["C", 0.6667, 1.0, 0.0701], ["C", 0.8333, 0.3333, 0.0701], ["C", 0.0, 0.6667, 0.0701], ["C", 0.0, 0.1667, 0.0701], ["Si", 0.1667, 0.5, 0.1123], ["Si", 0.3333, 0.8333, 0.1123], ["Si", 0.1667, 1.0, 0.1123], ["Si", 0.3333, 0.3333, 0.1123], ["Si", 0.5, 0.6667, 0.1123], ["Si", 0.5, 0.1667, 0.1123], ["Si", 0.6667, 0.5, 0.1123], ["Si", 0.8333, 0.8333, 0.1123], ["Si", 0.6667, 1.0, 0.1123], ["Si", 0.8333, 0.3333, 0.1123], ["Si", 0.0, 0.6667, 0.1123], ["Si", 0.0, 0.1667, 0.1123], ["C", 0.1667, 0.6667, 0.1264], ["C", 0.3333, 0.0, 0.1264], ["C", 0.1667, 0.1667, 0.1264], ["C", 0.3333, 0.5, 0.1264], ["C", 0.5, 0.8333, 0.1264], ["C", 0.5, 0.3333, 0.1264], ["C", 0.6667, 0.6667, 0.1264], ["C", 0.8333, 0.0, 0.1264], ["C", 0.6667, 0.1667, 0.1264], ["C", 0.8333, 0.5, 0.1264], ["C", 0.0, 0.8333, 0.1264], ["C", 0.0, 0.3333, 0.1264], ["Si", 0.1667, 0.6667, 0.1685], ["Si", 0.3333, 0.0, 0.1685], ["Si", 0.1667, 0.1667, 0.1685], ["Si", 0.3333, 0.5, 0.1685], ["Si", 0.5, 0.8333, 0.1685], ["Si", 0.5, 0.3333, 0.1685], ["Si", 0.6667, 0.6667, 0.1685], ["Si", 0.8333, 0.0, 0.1685], ["Si", 0.6667, 0.1667, 0.1685], ["Si", 0.8333, 0.5, 0.1685], ["Si", 0.0, 0.8333, 0.1685], ["Si", 0.0, 0.3333, 0.1685], ["C", 1.0, 0.5, 0.1824], ["C", 0.1667, 0.8333, 0.1824], ["C", 0.0, 0.0, 0.1824], ["C", 0.1667, 0.3333, 0.1824], ["C", 0.3333, 0.6667, 0.1824], ["C", 0.3333, 0.1667, 0.1824], ["C", 0.5, 0.5, 0.1824], ["C", 0.6667, 0.8333, 0.1824], ["C", 0.5, 1.0, 0.1824], ["C", 0.6667, 0.3333, 0.1824], ["C", 0.8333, 0.6667, 0.1824], ["C", 0.8333, 0.1667, 0.1824], ["Si", 1.0, 0.5, 0.2247], ["Si", 0.1667, 0.8333, 0.2247], ["Si", 0.0, 0.0, 0.2247], ["Si", 0.1667, 0.3333, 0.2247], ["Si", 0.3333, 0.6667, 0.2247], ["Si", 0.3333, 0.1667, 0.2247], ["Si", 0.5, 0.5, 0.2247], ["Si", 0.6667, 0.8333, 0.2247], ["Si", 0.5, 1.0, 0.2247], ["Si", 0.6667, 0.3333, 0.2247], ["Si", 0.8333, 0.6667, 0.2247], ["Si", 0.8333, 0.1667, 0.2247], ["C", 0.1667, 0.6667, 0.2387], ["C", 0.3333, 0.0, 0.2387], ["C", 0.1667, 0.1667, 0.2387], ["C", 0.3333, 0.5, 0.2387], ["C", 0.5, 0.8333, 0.2387], ["C", 0.5, 0.3333, 0.2387], ["C", 0.6667, 0.6667, 0.2387], ["C", 0.8333, 0.0, 0.2387], ["C", 0.6667, 0.1667, 0.2387], ["C", 0.8333, 0.5, 0.2387], ["C", 0.0, 0.8333, 0.2387], ["C", 0.0, 0.3333, 0.2387], ["H", 0.1667, 0.6667, 0.2626], ["H", 0.3333, 0.0, 0.2626], ["H", 0.1667, 0.1667, 0.2626], ["H", 0.3333, 0.5, 0.2626], ["H", 0.5, 0.8333, 0.2626], ["H", 0.5, 0.3333, 0.2626], ["H", 0.6667, 0.6667, 0.2626], ["H", 0.8333, 0.0, 0.2626], ["H", 0.6667, 0.1667, 0.2626], ["H", 0.8333, 0.5, 0.2626], ["H", 0.0, 0.8333, 0.2626], ["H", 0.0, 0.3333, 0.2626], ["O", 0.1614, 0.833, 0.8983], ["Sc", 0.6818, 0.5802, 0.9275], ["O", 0.7829, 0.9451, 0.8468], ["Sc", 0.2973, 0.8102, 0.9296], ["O", 0.3272, 0.9608, 0.7161], ["O", 0.5199, 0.5067, 0.9622], ["O", 0.9546, 0.7671, 0.8329], ["Sc", 0.7388, 0.8235, 0.744], ["O", 0.8563, 0.2951, 0.7904], ["O", 0.3093, 0.4029, 0.8439], ["Tb", 0.3228, 0.8306, 0.6774], ["O", 0.4529, 0.2566, 0.8204], ["O", 0.8345, 0.9229, 0.7071], ["O", 0.3388, 0.6876, 0.9632], ["O", 0.6565, 0.1257, 0.8398], ["O", 0.7521, 0.4377, 0.7112], ["O", 0.8307, 0.1696, 0.9631], ["Tb", 0.793, 0.6194, 0.7991], ["O", 0.4839, 0.4825, 0.6479], ["Tb", 0.0248, 0.9256, 0.6823], ["Sc", 0.5761, 0.4217, 0.7349], ["Sc", 0.6771, 0.2805, 0.8101], ["O", 0.6561, 0.8302, 0.6479], ["O", 0.2651, 0.4687, 0.7771], ["O", 0.6865, 0.3603, 0.6484], ["Tb", 0.8767, 0.409, 0.7477], ["O", 0.4594, 0.0028, 0.9075], ["Tb", 0.3669, 0.6383, 0.7422], ["Tb", 0.1188, 0.4494, 0.683], ["O", 0.3756, 0.2148, 0.8851], ["Sc", 0.8594, 0.5541, 0.6753], ["Sc", 0.1798, 0.7423, 0.8048], ["O", 0.8441, 0.1908, 0.6478], ["O", 0.2007, 0.6493, 0.7117], ["O", 0.5809, 0.5751, 0.8164], ["Tb", 0.3524, 0.522, 0.9347], ["Sc", 0.1869, 0.2171, 0.8699], ["O", 0.0825, 0.1666, 0.7864], ["O", 0.8718, 0.8274, 0.775], ["O", 0.6682, 0.8363, 0.962], ["O", 0.6586, 0.1387, 0.7064], ["O", 0.5115, 0.0132, 0.6501], ["Tb", 0.1353, 0.7866, 0.7399], ["O", 0.851, 0.7238, 0.8964], ["O", 0.9799, 0.7224, 0.704], ["O", 0.6645, 0.3272, 0.9627], ["Tb", 0.5312, 0.6505, 0.6795], ["O", 0.1631, 0.8498, 0.6491], ["O", 0.1912, 0.3499, 0.9041], ["Tb", 0.4797, 0.2039, 0.9299], ["Tb", 0.7381, 0.0202, 0.6783], ["O", 0.3144, 0.7791, 0.7697], ["Sc", 0.3995, 0.4187, 0.8023], ["O", 0.4949, 0.0075, 0.9636], ["O", 0.4689, 0.2991, 0.701], ["O", 0.1578, 0.1396, 0.703], ["Tb", 0.0222, 0.1846, 0.9338], ["Tb", 0.1956, 0.515, 0.8723], ["Tb", 0.1672, 0.2645, 0.7412], ["O", 0.7481, 0.4566, 0.8385], ["Sc", 0.3706, 0.1303, 0.7855], ["O", 0.9806, 0.0147, 0.6459], ["Tb", 0.851, 0.3728, 0.9309], ["O", 0.1827, 0.9379, 0.7844], ["O", 0.317, 0.4614, 0.7047], ["O", 0.3262, 0.168, 0.9628], ["O", 0.8142, 0.1567, 0.9072], ["Tb", 0.0648, 0.3546, 0.8071], ["Tb", 0.3207, 0.9947, 0.8674], ["O", 0.9996, 0.514, 0.6501], ["O", 0.684, 0.4132, 0.9058], ["O", 0.9983, 0.4817, 0.8943], ["O", 0.5098, 0.8204, 0.7055], ["Sc", 0.9221, 0.8929, 0.8655], ["O", 0.8414, 0.6778, 0.9612], ["O", 0.1029, 0.5691, 0.8329], ["O", 0.023, 0.2638, 0.8518], ["O", 0.3529, 0.8717, 0.8318], ["O", 0.128, 0.036, 0.8451], ["O", 0.0025, 0.0106, 0.9635], ["O", 0.0156, 0.3375, 0.725], ["Tb", 0.0177, 0.8578, 0.9322], ["O", 0.609, 0.8727, 0.7671], ["O", 0.0019, 0.6179, 0.774], ["O", 0.5894, 0.6193, 0.7312], ["Sc", 0.8195, 0.1352, 0.8627], ["O", 0.1705, 0.8354, 0.9625], ["Tb", 0.5625, 0.9284, 0.8124], ["Tb", 0.5196, 0.9889, 0.7393], ["Sc", 0.3097, 0.2904, 0.6755], ["O", 0.5363, 0.094, 0.7833], ["O", 0.0034, 0.501, 0.9632], ["Sc", 0.559, 0.21, 0.6775], ["O", 0.1748, 0.3361, 0.6484], ["O", 0.1772, 0.3468, 0.9644], ["O", 0.3297, 0.6773, 0.9043], ["O", 0.3352, 0.6585, 0.6502], ["O", 0.0247, 0.0361, 0.8998], ["O", 0.3569, 0.1693, 0.6481], ["O", 0.8295, 0.6841, 0.6488], ["Sc", 0.0311, 0.9727, 0.8021], ["Tb", 0.9301, 0.5967, 0.8671], ["O", 0.5246, 0.5535, 0.901], ["Tb", 0.6433, 0.985, 0.9349], ["Tb", 0.5406, 0.4296, 0.8628], ["O", 0.6876, 0.4143, 0.7723], ["O", 0.386, 0.298, 0.7621]]}, "structure_after_r2scan": {"lattice_angstrom": [[9.228, 5.328, 0.0], [-9.228, 5.328, 0.0], [0.0, 0.0, 44.831]], "sites_fractional": [["Si", 0.9999, 0.5017, 0.6123], ["Si", 0.1642, 0.8351, 0.6121], ["Si", 0.9939, 0.0026, 0.6114], ["Si", 0.1677, 0.33, 0.6112], ["Si", 0.3316, 0.6608, 0.6124], ["Si", 0.3352, 0.1635, 0.6106], ["Si", 0.4952, 0.494, 0.6123], ["Si", 0.6654, 0.8368, 0.6115], ["Si", 0.4978, 0.9988, 0.6128], ["Si", 0.6675, 0.3362, 0.611], ["Si", 0.8298, 0.6694, 0.6123], ["Si", 0.8349, 0.1728, 0.6115], ["C", 0.1665, 0.6675, 0.5987], ["C", 0.3324, 0.997, 0.5973], ["C", 0.1663, 0.1641, 0.5974], ["C", 0.3322, 0.4974, 0.5974], ["C", 0.4968, 0.8319, 0.5984], ["C", 0.5003, 0.3329, 0.5971], ["C", 0.6628, 0.6664, 0.5986], ["C", 0.8299, 0.003, 0.5969], ["C", 0.6646, 0.167, 0.5982], ["C", 0.8342, 0.5035, 0.598], ["C", 0.9971, 0.8347, 0.5982], ["C", 0.0026, 0.3366, 0.5978], ["Si", 0.1668, 0.6667, 0.5558], ["Si", 0.3333, 0.9991, 0.5553], ["Si", 0.1666, 0.166, 0.5553], ["Si", 0.3332, 0.4996, 0.5553], ["Si", 0.4991, 0.8331, 0.5557], ["Si", 0.5001, 0.3334, 0.5551], ["Si", 0.6657, 0.6664, 0.5557], ["Si", 0.8325, 0.0005, 0.5551], ["Si", 0.6658, 0.1662, 0.5556], ["Si", 0.8338, 0.5009, 0.5554], ["Si", 0.9995, 0.8335, 0.5556], ["Si", 0.0008, 0.3343, 0.5554], ["C", 0.1667, 0.5, 0.5412], ["C", 0.3333, 0.8333, 0.5412], ["C", 0.1667, 1.0, 0.5412], ["C", 0.3333, 0.3333, 0.5412], ["C", 0.5, 0.6667, 0.5412], ["C", 0.5, 0.1667, 0.5412], ["C", 0.6667, 0.5, 0.5412], ["C", 0.8333, 0.8333, 0.5412], ["C", 0.6667, 1.0, 0.5412], ["C", 0.8333, 0.3333, 0.5412], ["C", 0.0, 0.6667, 0.5412], ["C", 0.0, 0.1667, 0.5412], ["Si", 0.1667, 0.5, 0.499], ["Si", 0.3333, 0.8333, 0.499], ["Si", 0.1667, 1.0, 0.499], ["Si", 0.3333, 0.3333, 0.499], ["Si", 0.5, 0.6667, 0.499], ["Si", 0.5, 0.1667, 0.499], ["Si", 0.6667, 0.5, 0.499], ["Si", 0.8333, 0.8333, 0.499], ["Si", 0.6667, 1.0, 0.499], ["Si", 0.8333, 0.3333, 0.499], ["Si", 0.0, 0.6667, 0.499], ["Si", 0.0, 0.1667, 0.499], ["C", 0.1667, 0.6667, 0.4849], ["C", 0.3333, 0.0, 0.4849], ["C", 0.1667, 0.1667, 0.4849], ["C", 0.3333, 0.5, 0.4849], ["C", 0.5, 0.8333, 0.4849], ["C", 0.5, 0.3333, 0.4849], ["C", 0.6667, 0.6667, 0.4849], ["C", 0.8333, 0.0, 0.4849], ["C", 0.6667, 0.1667, 0.4849], ["C", 0.8333, 0.5, 0.4849], ["C", 0.0, 0.8333, 0.4849], ["C", 0.0, 0.3333, 0.4849], ["Si", 0.1667, 0.6667, 0.4428], ["Si", 0.3333, 0.0, 0.4428], ["Si", 0.1667, 0.1667, 0.4428], ["Si", 0.3333, 0.5, 0.4428], ["Si", 0.5, 0.8333, 0.4428], ["Si", 0.5, 0.3333, 0.4428], ["Si", 0.6667, 0.6667, 0.4428], ["Si", 0.8333, 0.0, 0.4428], ["Si", 0.6667, 0.1667, 0.4428], ["Si", 0.8333, 0.5, 0.4428], ["Si", 0.0, 0.8333, 0.4428], ["Si", 0.0, 0.3333, 0.4428], ["C", 1.0, 0.5, 0.4289], ["C", 0.1667, 0.8333, 0.4289], ["C", 0.0, 0.0, 0.4289], ["C", 0.1667, 0.3333, 0.4289], ["C", 0.3333, 0.6667, 0.4289], ["C", 0.3333, 0.1667, 0.4289], ["C", 0.5, 0.5, 0.4289], ["C", 0.6667, 0.8333, 0.4289], ["C", 0.5, 1.0, 0.4289], ["C", 0.6667, 0.3333, 0.4289], ["C", 0.8333, 0.6667, 0.4289], ["C", 0.8333, 0.1667, 0.4289], ["Si", 1.0, 0.5, 0.3866], ["Si", 0.1667, 0.8333, 0.3866], ["Si", 0.0, 0.0, 0.3866], ["Si", 0.1667, 0.3333, 0.3866], ["Si", 0.3333, 0.6667, 0.3866], ["Si", 0.3333, 0.1667, 0.3866], ["Si", 0.5, 0.5, 0.3866], ["Si", 0.6667, 0.8333, 0.3866], ["Si", 0.5, 1.0, 0.3866], ["Si", 0.6667, 0.3333, 0.3866], ["Si", 0.8333, 0.6667, 0.3866], ["Si", 0.8333, 0.1667, 0.3866], ["C", 0.1667, 0.6667, 0.3726], ["C", 0.3333, 0.0, 0.3726], ["C", 0.1667, 0.1667, 0.3726], ["C", 0.3333, 0.5, 0.3726], ["C", 0.5, 0.8333, 0.3726], ["C", 0.5, 0.3333, 0.3726], ["C", 0.6667, 0.6667, 0.3726], ["C", 0.8333, 0.0, 0.3726], ["C", 0.6667, 0.1667, 0.3726], ["C", 0.8333, 0.5, 0.3726], ["C", 0.0, 0.8333, 0.3726], ["C", 0.0, 0.3333, 0.3726], ["H", 0.1667, 0.6667, 0.3487], ["H", 0.3333, 0.0, 0.3487], ["H", 0.1667, 0.1667, 0.3487], ["H", 0.3333, 0.5, 0.3487], ["H", 0.5, 0.8333, 0.3487], ["H", 0.5, 0.3333, 0.3487], ["H", 0.6667, 0.6667, 0.3487], ["H", 0.8333, 0.0, 0.3487], ["H", 0.6667, 0.1667, 0.3487], ["H", 0.8333, 0.5, 0.3487], ["H", 0.0, 0.8333, 0.3487], ["H", 0.0, 0.3333, 0.3487], ["Si", 0.0037, 0.5033, 0.9987], ["Si", 0.1684, 0.8316, 0.9988], ["Si", 0.0006, 0.9979, 0.0004], ["Si", 0.1622, 0.3292, 0.0], ["Si", 0.3362, 0.6683, 0.9991], ["Si", 0.3319, 0.1674, 0.9989], ["Si", 0.5038, 0.5004, 0.0003], ["Si", 0.6695, 0.8323, 0.9995], ["Si", 0.5042, 0.003, 0.9995], ["Si", 0.6645, 0.3336, 0.9997], ["Si", 0.8301, 0.6624, 0.9997], ["Si", 0.8348, 0.1662, 0.0006], ["C", 0.1694, 0.6673, 0.0133], ["C", 0.3343, 0.0002, 0.0125], ["C", 0.1661, 0.1652, 0.014], ["C", 0.3335, 0.499, 0.0126], ["C", 0.5023, 0.8345, 0.0132], ["C", 0.4992, 0.3323, 0.014], ["C", 0.6677, 0.6666, 0.0143], ["C", 0.8347, 0.9995, 0.014], ["C", 0.6684, 0.1686, 0.0137], ["C", 0.834, 0.4986, 0.0132], ["C", 0.0002, 0.8302, 0.0131], ["C", 0.9998, 0.3351, 0.0139], ["Si", 0.1671, 0.6667, 0.0557], ["Si", 0.3333, 0.9998, 0.0555], ["Si", 0.1666, 0.1664, 0.056], ["Si", 0.3332, 0.4998, 0.0556], ["Si", 0.5002, 0.8335, 0.0557], ["Si", 0.4997, 0.3329, 0.056], ["Si", 0.6669, 0.6667, 0.0562], ["Si", 0.8335, 0.9998, 0.0561], ["Si", 0.6669, 0.1672, 0.056], ["Si", 0.8334, 0.4995, 0.0557], ["Si", 1.0, 0.8325, 0.0557], ["Si", 0.9998, 0.3338, 0.056], ["C", 0.1667, 0.5, 0.0701], ["C", 0.3333, 0.8333, 0.0701], ["C", 0.1667, 1.0, 0.0701], ["C", 0.3333, 0.3333, 0.0701], ["C", 0.5, 0.6667, 0.0701], ["C", 0.5, 0.1667, 0.0701], ["C", 0.6667, 0.5, 0.0701], ["C", 0.8333, 0.8333, 0.0701], ["C", 0.6667, 1.0, 0.0701], ["C", 0.8333, 0.3333, 0.0701], ["C", 0.0, 0.6667, 0.0701], ["C", 0.0, 0.1667, 0.0701], ["Si", 0.1667, 0.5, 0.1123], ["Si", 0.3333, 0.8333, 0.1123], ["Si", 0.1667, 1.0, 0.1123], ["Si", 0.3333, 0.3333, 0.1123], ["Si", 0.5, 0.6667, 0.1123], ["Si", 0.5, 0.1667, 0.1123], ["Si", 0.6667, 0.5, 0.1123], ["Si", 0.8333, 0.8333, 0.1123], ["Si", 0.6667, 1.0, 0.1123], ["Si", 0.8333, 0.3333, 0.1123], ["Si", 0.0, 0.6667, 0.1123], ["Si", 0.0, 0.1667, 0.1123], ["C", 0.1667, 0.6667, 0.1264], ["C", 0.3333, 0.0, 0.1264], ["C", 0.1667, 0.1667, 0.1264], ["C", 0.3333, 0.5, 0.1264], ["C", 0.5, 0.8333, 0.1264], ["C", 0.5, 0.3333, 0.1264], ["C", 0.6667, 0.6667, 0.1264], ["C", 0.8333, 0.0, 0.1264], ["C", 0.6667, 0.1667, 0.1264], ["C", 0.8333, 0.5, 0.1264], ["C", 0.0, 0.8333, 0.1264], ["C", 0.0, 0.3333, 0.1264], ["Si", 0.1667, 0.6667, 0.1685], ["Si", 0.3333, 0.0, 0.1685], ["Si", 0.1667, 0.1667, 0.1685], ["Si", 0.3333, 0.5, 0.1685], ["Si", 0.5, 0.8333, 0.1685], ["Si", 0.5, 0.3333, 0.1685], ["Si", 0.6667, 0.6667, 0.1685], ["Si", 0.8333, 0.0, 0.1685], ["Si", 0.6667, 0.1667, 0.1685], ["Si", 0.8333, 0.5, 0.1685], ["Si", 0.0, 0.8333, 0.1685], ["Si", 0.0, 0.3333, 0.1685], ["C", 1.0, 0.5, 0.1824], ["C", 0.1667, 0.8333, 0.1824], ["C", 0.0, 0.0, 0.1824], ["C", 0.1667, 0.3333, 0.1824], ["C", 0.3333, 0.6667, 0.1824], ["C", 0.3333, 0.1667, 0.1824], ["C", 0.5, 0.5, 0.1824], ["C", 0.6667, 0.8333, 0.1824], ["C", 0.5, 1.0, 0.1824], ["C", 0.6667, 0.3333, 0.1824], ["C", 0.8333, 0.6667, 0.1824], ["C", 0.8333, 0.1667, 0.1824], ["Si", 1.0, 0.5, 0.2247], ["Si", 0.1667, 0.8333, 0.2247], ["Si", 0.0, 0.0, 0.2247], ["Si", 0.1667, 0.3333, 0.2247], ["Si", 0.3333, 0.6667, 0.2247], ["Si", 0.3333, 0.1667, 0.2247], ["Si", 0.5, 0.5, 0.2247], ["Si", 0.6667, 0.8333, 0.2247], ["Si", 0.5, 1.0, 0.2247], ["Si", 0.6667, 0.3333, 0.2247], ["Si", 0.8333, 0.6667, 0.2247], ["Si", 0.8333, 0.1667, 0.2247], ["C", 0.1667, 0.6667, 0.2387], ["C", 0.3333, 0.0, 0.2387], ["C", 0.1667, 0.1667, 0.2387], ["C", 0.3333, 0.5, 0.2387], ["C", 0.5, 0.8333, 0.2387], ["C", 0.5, 0.3333, 0.2387], ["C", 0.6667, 0.6667, 0.2387], ["C", 0.8333, 0.0, 0.2387], ["C", 0.6667, 0.1667, 0.2387], ["C", 0.8333, 0.5, 0.2387], ["C", 0.0, 0.8333, 0.2387], ["C", 0.0, 0.3333, 0.2387], ["H", 0.1667, 0.6667, 0.2626], ["H", 0.3333, 0.0, 0.2626], ["H", 0.1667, 0.1667, 0.2626], ["H", 0.3333, 0.5, 0.2626], ["H", 0.5, 0.8333, 0.2626], ["H", 0.5, 0.3333, 0.2626], ["H", 0.6667, 0.6667, 0.2626], ["H", 0.8333, 0.0, 0.2626], ["H", 0.6667, 0.1667, 0.2626], ["H", 0.8333, 0.5, 0.2626], ["H", 0.0, 0.8333, 0.2626], ["H", 0.0, 0.3333, 0.2626], ["O", 0.093, 0.7442, 0.8965], ["Sc", 0.6605, 0.5093, 0.9305], ["O", 0.81, 0.8722, 0.8414], ["Sc", 0.208, 0.6994, 0.9294], ["O", 0.3106, 0.9126, 0.7219], ["O", 0.5155, 0.5027, 0.9637], ["O", 0.9416, 0.6776, 0.8339], ["Sc", 0.7196, 0.7624, 0.7453], ["O", 0.82, 0.2156, 0.7866], ["O", 0.279, 0.3321, 0.8438], ["Tb", 0.31, 0.8006, 0.6786], ["O", 0.4195, 0.1855, 0.8184], ["O", 0.7997, 0.8511, 0.7052], ["O", 0.3406, 0.6714, 0.9618], ["O", 0.632, 0.0303, 0.8367], ["O", 0.7306, 0.3953, 0.7089], ["O", 0.8389, 0.1677, 0.9638], ["Tb", 0.7655, 0.5403, 0.8], ["O", 0.485, 0.4791, 0.649], ["Tb", 0.0147, 0.8846, 0.6802], ["Sc", 0.5488, 0.3663, 0.7347], ["Sc", 0.6431, 0.1945, 0.8092], ["O", 0.665, 0.8445, 0.6484], ["O", 0.2305, 0.4007, 0.7774], ["O", 0.6797, 0.3489, 0.6478], ["Tb", 0.8431, 0.3384, 0.7446], ["O", 0.378, 0.9122, 0.9125], ["Tb", 0.3498, 0.5871, 0.7431], ["Tb", 0.1044, 0.4173, 0.682], ["O", 0.35, 0.1438, 0.8846], ["Sc", 0.8447, 0.5252, 0.6744], ["Sc", 0.1245, 0.6633, 0.8091], ["O", 0.8443, 0.1915, 0.6477], ["O", 0.1834, 0.6024, 0.7139], ["O", 0.5514, 0.5012, 0.8161], ["Tb", 0.3328, 0.4639, 0.9353], ["Sc", 0.1586, 0.1466, 0.8702], ["O", 0.0504, 0.0958, 0.7862], ["O", 0.8431, 0.7531, 0.7764], ["O", 0.6733, 0.8312, 0.9633], ["O", 0.657, 0.1077, 0.7071], ["O", 0.4942, 0.9977, 0.6504], ["Tb", 0.1114, 0.7278, 0.7431], ["O", 0.8132, 0.6511, 0.8989], ["O", 0.9729, 0.6839, 0.7037], ["O", 0.6581, 0.3352, 0.9622], ["Tb", 0.5721, 0.6611, 0.6791], ["O", 0.1603, 0.8378, 0.649], ["O", 0.1733, 0.2865, 0.9035], ["Tb", 0.4569, 0.1444, 0.93], ["Tb", 0.7873, 0.0316, 0.6805], ["O", 0.2835, 0.7069, 0.7761], ["Sc", 0.3669, 0.3475, 0.8021], ["O", 0.5187, 0.0164, 0.9627], ["O", 0.4479, 0.2456, 0.7009], ["O", 0.1393, 0.0965, 0.7013], ["Tb", 0.9858, 0.1346, 0.9316], ["Tb", 0.1804, 0.454, 0.8718], ["Tb", 0.1386, 0.2109, 0.7407], ["O", 0.7138, 0.3705, 0.8378], ["Sc", 0.3303, 0.0607, 0.7834], ["O", 0.9735, 0.0055, 0.6474], ["Tb", 0.8381, 0.333, 0.9359], ["O", 0.1448, 0.8693, 0.7867], ["O", 0.2818, 0.4022, 0.7085], ["O", 0.3312, 0.172, 0.9625], ["O", 0.7548, 0.0469, 0.9058], ["Tb", 0.026, 0.2813, 0.8077], ["Tb", 0.276, 0.9117, 0.8695], ["O", 0.9973, 0.5051, 0.6499], ["O", 0.6772, 0.3491, 0.9038], ["O", 0.9943, 0.4217, 0.8995], ["O", 0.4816, 0.7721, 0.706], ["Sc", 0.9193, 0.8113, 0.8672], ["O", 0.8196, 0.6507, 0.9628], ["O", 0.0556, 0.4806, 0.8346], ["O", 0.9878, 0.1871, 0.8527], ["O", 0.2995, 0.7714, 0.8368], ["O", 0.1107, 0.9624, 0.8461], ["O", 0.001, 0.9909, 0.9637], ["O", 0.9711, 0.2593, 0.7175], ["Tb", 0.9847, 0.814, 0.9344], ["O", 0.5744, 0.7991, 0.7653], ["O", 0.9682, 0.5416, 0.774], ["O", 0.5716, 0.5678, 0.7304], ["Sc", 0.7891, 0.0314, 0.8617], ["O", 0.1634, 0.8206, 0.9616], ["Tb", 0.4888, 0.8333, 0.8086], ["Tb", 0.5155, 0.946, 0.7381], ["Sc", 0.2982, 0.2633, 0.6764], ["O", 0.4922, 0.0165, 0.7837], ["O", 0.0096, 0.512, 0.9616], ["Sc", 0.5639, 0.19, 0.6767], ["O", 0.1756, 0.3211, 0.6478], ["O", 0.1475, 0.3166, 0.9636], ["O", 0.3155, 0.6226, 0.9047], ["O", 0.3298, 0.6463, 0.6494], ["O", 0.9959, 0.9755, 0.8991], ["O", 0.3508, 0.1599, 0.6467], ["O", 0.8239, 0.6729, 0.6498], ["Sc", 0.9876, 0.906, 0.8051], ["Tb", 0.8875, 0.504, 0.8708], ["O", 0.4952, 0.4631, 0.9037], ["Tb", 0.56, 0.8821, 0.9313], ["Tb", 0.5116, 0.3543, 0.8624], ["O", 0.6562, 0.3397, 0.7706], ["O", 0.3556, 0.237, 0.7611]]}, "definitions": "The barrier for holes is the channel's valence edge less the insulator's, and that for electrons is the insulator's conduction edge less the channel's. By our own rule, the glass's valence edge passes over one filled level for every 20 anions, which in oxides usually puts it 0.2 to 0.7 eV under the highest, and with nitrogen can put it further. Its conduction edge passes over up to as many empty levels that are spread over fewer than ten atoms.", "run_times": ["r²SCAN and HSE06 on the channel's crystal in our DFT code (8 atoms): 8 s on 16 vCPUs (Intel Xeon).", "melt, quench and vibrations of the glass with PET-MAD, 6 runs (100 atoms): 1,841 to 5,750 s each on 4 vCPUs (AMD EPYC).", "r²SCAN relaxation of the glass in our DFT code, 6 runs (100 atoms): 122 to 673 s each on 16 vCPUs (AMD EPYC, Intel Xeon).", "levels of the glass in our DFT code, once with HSE06 and twice with dielectric-dependent PBE0, 6 runs (100 atoms): 209 to 408 s each on 16 vCPUs (AMD EPYC, Intel Xeon).", "melt and quench of the insulator on the channel with PET-MAD, 10 runs (275 atoms): 703 to 1,773 s each on 16 vCPUs (AMD EPYC, Intel Xeon).", "r²SCAN relaxation of the stack in our DFT code, 10 runs (371 atoms): 225 to 680 s each on 16 vCPUs (AMD EPYC, Intel Xeon)."]}